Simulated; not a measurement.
{"formula": "Cs3La2NpSe6", "space_group": "C2/m", "property": "altermagnetism and spin splitting", "method": {"name": "r²SCAN+rVV10", "program": "dft", "known_error": "Its classing of a given order agreed with a second analysis for all 137 antiferromagnets in our tests, so it is as sure as the calculated order and structure."}, "notes": ["These values belong to the calculated collinear order, which may well not be the real one, and another order would have others.", "The values leave out spin–orbit coupling.", "The remaining notes are on the crystal's structure and ground state.", "A partly filled 5f shell has several states in r²SCAN, and a calculation can end in one that is up to 0.1 eV per atom above the lowest, with another gap and another ranking of the magnetic orders.", "The moments on neptunium are the spins alone, without the orbital moment, which opposes the spin and is usually as large or larger. The real moments on neptunium, and their order, may be quite different, or they may vanish.", "r²SCAN puts the filled 5f levels of neptunium too high and the empty ones too low, so the real gap may be much wider than r²SCAN's.", "With spin–orbit coupling a gap in r²SCAN+rVV10 is usually too narrow, so it needn't be nearer the real one than the gap without.", "r²SCAN+rVV10 can choose the wrong magnetic order, or give one to a crystal that really has none."], "caution": "The crystal's structure or ground state is in some doubt; see the notes after the results.", "values": {"is_altermagnet": false, "largest_spin_moment_within_a_sphere_μB": 3.75}, "structure": {"cell": {"a": 7.653, "b": 13.255, "c": 8.703, "beta": 107.02}, "sites": [["Cs", "2a", 0, 0, 0], ["Cs", "4g", 0, 0.3319, 0], ["La", "4h", 0, 0.1664, 0.5], ["Np", "2d", 0, 0.5, 0.5], ["Se", "4i", 0.2362, 0, 0.6928], ["Se", "8j", 0.2281, 0.3361, 0.692]], "relaxed_in": "r²SCAN+rVV10", "starting_structure": "a calculated one from the Alexandria database"}, "ground_state": {"method": "r²SCAN+rVV10", "program": "dft", "energy_above_hull_meV_per_atom": 1, "magnetic_order": "antiferromagnetic"}, "notes_on_the_results": {"notes": ["In the calculated order, spins are opposed in 2/3 of the Np–Np pairs at 7.65 Å and in all at 8.70 Å. The real crystal's pattern can be another.", "It isn't an altermagnet, since a translation takes one spin's atoms to the other's, which makes the two spins' bands the same at every k-point. None of the orders that were searched is one.", "The remaining notes are on the crystal's structure and ground state.", "The ground state's band edges weren't searched for again with spin–orbit coupling, so its gap with that may be too wide."]}}